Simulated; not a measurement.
{"subject": "A step of wet etching: the Si–N bond of Si(OH)₃–N(SiH₃)₂, attacked in water by water, helped by H₃PO₄, with 3 further water molecules", "context": "The cluster is a free molecule that stands for one site of silicon nitride, with no lattice to hold it. The etchant is met in hot phosphoric acid. Clusters and etchants are crossed systematically, so this needn't be a workable etch, and one step's rate isn't a film's etch rate.", "cluster_smiles": "O[Si:1](O)(O)[N:2]([SiH3])[SiH3]", "etchant_smiles": "[OH2:3].OP(O)(O)=O", "numbered_atoms": "1 is the centre, 2 leaves it, and 3 or an atom like it attacks. Protons on N, O, S and halogens are free to move, so the names are of the starting forms.", "total_charge": 0, "method": {"search": "A learned potential (OrbMol-v2), with a correction for the solvent that we fitted to DFT, searched at random for the complexes, intermediates and saddles, with protons passing directly or by way of the other molecules. It kept only paths on which the named etchant breaks the named bond, though a water may bind the centre too, and which leave the cluster's other bonds whole. So an attack by another of the molecules, on another bond or on a capping group may be faster. Most of that search ran on a quicker network that we taught to copy the potential, which then refined the lowest. All structures are closed shells, so no path by way of radicals, or of the solid's own electrons and holes, was searched.", "structures_and_vibrations": "B3LYP-D4 in PySCF, in a C-PCM continuum of water with SMD's radii (but at least 2 Å for metals), then converged the lowest candidates, followed each saddle downhill to both its ends by relaxations in short steps, and gave the vibrations, by differences of its forces. Its basis is def2-SVP on H to F, and def2-TZVP on heavier atoms without the main groups' f functions, with diffuse functions on N, chalcogens and halogens. Every structure, vibration and energy here is from DFT or beyond. ", "energies": "Final energies are single points by PySCF, in the def2-TZVPD basis with density fitting, in SMD's continuum of water at 25 °C, with SMD18's radii for Br and I and at least 2 Å for each metal. Elements past Kr have def2's scalar-relativistic core potentials, and there is no other relativity, no spin–orbit coupling and no counterpoise correction. The second continuum is C-PCM, with 1.2 times the van der Waals radii (1.32 Å for H, and at least 2.4 Å for metals) and no surface tensions. The values in a vacuum are on the same structures. There most ions with two or more negative charges don't bind their last electrons, which only the basis holds in. CCSD(T) is a composite estimate of its basis limit in a vacuum, with ωB97M-V's solvation energy added: Hartree–Fock in quadruple zeta, MP2's correlation extrapolated from triple and quadruple zeta (both by PySCF), and Psi4's DLPNO-CCSD(T) less its local MP2 in triple zeta, with its normal cut-offs, but for a tight one on pairs and looser ones on triples. The bases are jun-cc-pV(n+d)Z for H, B to F and Al to Cl, cc-pwCVnZ for the d block, and aug-cc-pwCVnZ less its highest diffuse shell for the heavier p block, with core potentials from Cu on. The d block's outer cores and the heavier p block's d shells are correlated, and other cores are frozen. On 14 small reactions of ours, the local approximation was 0.014 eV (0.6% of their mean size) from canonical CCSD(T) on average, and at most 0.04 eV (3%), and bound every complex a little too weakly.", "charges_and_bond_orders": "Charges, Wiberg's bond orders (both in intrinsic atomic orbitals) and frontier levels are ωB97M-V's in SMD. Atoms are numbered by their lines in that point's own structure, and angles are in degrees.", "free_energies": "A free energy adds to each method's energy the zero-point and thermal terms of a rigid rotor and harmonic oscillator, with Grimme's free-rotor entropy for soft modes, at 1 mol/L. Each state is the lowest arrangement that was found for it, with no symmetry number or entropy of conformers, so values are for one bond. Changes of conformer and of hydrogen bonds, the moves of protons away from an intermediate's centre or within the reactants' and products' complexes, and a metal's uptake of water are all taken to be fast.", "barriers_and_rates": "The barrier is the largest rise in free energy along the path, from the separate reactants, their complex, or any intermediate that is reached before that rise's top. B3LYP-D4, with estimated thermal terms, judges which minima off the path are so reached. But where such a minimum seemed deep enough to raise the barrier, and its way in lay within about 30 kJ/mol of that top, ωB97M-V at 25 °C settles it for all methods. Every method's barrier is along the path that is lowest by ωB97M-V, which needn't be its own lowest. Rates are Eyring's, with no tunnelling or recrossing. The continuum is that of pure water at 25 °C at every temperature, which is a rough stand-in for a hot or concentrated bath, and its own entropy is counted in the energy. Bringing molecules together costs a gas's entropy here, so a barrier from the separate reactants probably grows too fast with temperature, by roughly 15 kJ/mol in 100 K, and these rates give no reliable activation energy."}, "known_errors": "These calculations missed their check against measurements, in every method. On 31 measured rates of molecules in water, ωB97M-V's barriers are 13 kJ/mol (17%) off on average, which is over a hundredfold in rate. It orders 49 of 53 clearly different pairs of molecules' rates rightly, but its differences are about as far off as the measured ones are large. Against 19 etch rates of Si, Ge and their compounds, each taken as one site's barrier, it's 27 kJ/mol (30%) off, and orders only 16 of 21 clear pairs rightly, so it doesn't predict selectivities. Its 22 activation energies are 30 kJ/mol (51%) too low on average. No molecule tested an oxidation, fluoride's attack on Si, or any bond of Si or Ge but Si–O, and nothing tested HfO₂, ZrO₂, a low-k film or any III–V compound but AlN. For Si–N bonds, ωB97M-V's barriers are 38 kJ/mol (40%) too low on average against six etch rates of silicon nitride, and they wrongly make it faster than silica in dilute HF. Water's own path also runs in such a bath, so a barrier above water's doesn't mean that this etchant slows the step. In our own tests, three new searches in place of the one, with an earlier and less thorough way of following them up, moved 102 barriers by 4 kJ/mol (6%) on average, 13 of them by over 10, and by at most 26. Converging and vibrating the structures again in a triple-zeta basis on every atom moved 21 smaller cases' barriers by 1.2 kJ/mol (1.4%) on average, and by at most 4. The forces leave out the grid's response. Adding it, on a finer grid, moved 34 structures' free energies by 0.3 kJ/mol on average (0.4% of a typical barrier), and by at most 3.", "separate_reactants": {"about": "The zero of every level is the cluster alone at 1 mol/L, and the etchant together with its waters at 1 mol/L, each in the continuum.", "cluster": {"centre": "Si2", "centre's_charge": 1.9, "centre's_neighbours": [{"atoms": "Si2–N5", "group": "N(Si)(Si), which leaves", "length_ang": 1.715, "bond_order": 0.74, "charge": -1.35, "hydrogen_bonds_accepted": 0}, {"atoms": "Si2–O1", "group": "OH", "length_ang": 1.641, "bond_order": 0.75, "charge": -0.9, "hydrogen_bonds_accepted": 0, "angle_from_the_leaving_atom": 103}, {"atoms": "Si2–O3", "group": "OH", "length_ang": 1.64, "bond_order": 0.75, "charge": -0.91, "hydrogen_bonds_accepted": 0, "angle_from_the_leaving_atom": 114}, {"atoms": "Si2–O4", "group": "OH", "length_ang": 1.64, "bond_order": 0.75, "charge": -0.91, "hydrogen_bonds_accepted": 0, "angle_from_the_leaving_atom": 114}], "highest_filled_eV": -9.952, "lowest_empty_eV": 0.668}, "etchant_with_its_waters": {"molecules": "H₃PO₄ + 4 H₂O", "highest_filled_eV": -11.133}}, "mechanism": "associative: the centre takes a new group, and the bond breaks afterwards", "lowest_path_found": [{"point": "the reactants' complex", "molecules": "Si₃H₉NO₃ + H₃PO₄ + 4 H₂O", "free_energy_at_25_C_kJ_per_mol": {"ωB97M-V": 15.3, "PBE0-D3(BJ)": 8.6, "r²SCAN-D4": 5.6, "LC-ωPBE-D3(BJ)": 17.5, "ωB97M-V in C-PCM": 15.3}, "energy_without_thermal_terms_by_ωB97M-V_kJ_per_mol": -58.0, "centre": "Si2", "centre's_charge": 1.87, "centre's_neighbours": [{"atoms": "Si2–N5", "group": "N(Si)(Si), which leaves", "length_ang": 1.716, "bond_order": 0.75, "charge": -1.34, "hydrogen_bonds_accepted": 0}, {"atoms": "Si2–O1", "group": "OH", "length_ang": 1.643, "bond_order": 0.74, "charge": -0.91, "hydrogen_bonds_accepted": 1, "angle_from_the_leaving_atom": 113}, {"atoms": "Si2–O3", "group": "OH", "length_ang": 1.648, "bond_order": 0.73, "charge": -0.9, "hydrogen_bonds_accepted": 1, "angle_from_the_leaving_atom": 109}, {"atoms": "Si2–O4", "group": "OH", "length_ang": 1.633, "bond_order": 0.77, "charge": -0.92, "hydrogen_bonds_accepted": 0, "angle_from_the_leaving_atom": 106}]}, {"point": "saddle 1", "what": "Between the two ends of its descents, Si2–O16 forms.", "unstable_mode_per_cm": "40i", "that_mode_mostly_changes": ["Si2–O16"], "free_energy_at_25_C_kJ_per_mol": {"ωB97M-V": 76.6, "PBE0-D3(BJ)": 76.6, "r²SCAN-D4": 73.1, "LC-ωPBE-D3(BJ)": 79.0, "ωB97M-V in C-PCM": 74.9}, "energy_without_thermal_terms_by_ωB97M-V_kJ_per_mol": 4.2, "centre": "Si2", "centre's_charge": 1.88, "centre's_neighbours": [{"atoms": "Si2–N5", "group": "NH(Si)(Si), which leaves", "length_ang": 1.862, "bond_order": 0.52, "charge": -1.1, "hydrogen_bonds_accepted": 0}, {"atoms": "Si2–O1", "group": "OH", "length_ang": 1.608, "bond_order": 0.81, "charge": -0.92, "hydrogen_bonds_accepted": 0, "angle_from_the_leaving_atom": 98}, {"atoms": "Si2–O3", "group": "OH", "length_ang": 1.608, "bond_order": 0.81, "charge": -0.93, "hydrogen_bonds_accepted": 0, "angle_from_the_leaving_atom": 103}, {"atoms": "Si2–O4", "group": "OH", "length_ang": 1.629, "bond_order": 0.78, "charge": -0.91, "hydrogen_bonds_accepted": 0, "angle_from_the_leaving_atom": 98}, {"atoms": "Si2–O16", "group": "OH₂", "length_ang": 2.773, "bond_order": 0.08, "charge": -0.8, "hydrogen_bonds_accepted": 0, "angle_from_the_leaving_atom": 170}]}, {"point": "intermediate 1", "what": "an adduct", "molecules": "Si₃H₁₂NO₄⁺ + H₂PO₄⁻ + 3 H₂O", "free_energy_at_25_C_kJ_per_mol": {"ωB97M-V": 52.7, "PBE0-D3(BJ)": 52.1, "r²SCAN-D4": 47.6, "LC-ωPBE-D3(BJ)": 50.5, "ωB97M-V in C-PCM": 52.9}, "energy_without_thermal_terms_by_ωB97M-V_kJ_per_mol": -25.7, "centre": "Si2", "centre's_charge": 1.85, "centre's_neighbours": [{"atoms": "Si2–N5", "group": "NH(Si)(Si), which leaves", "length_ang": 1.994, "bond_order": 0.41, "charge": -1.09, "hydrogen_bonds_accepted": 0}, {"atoms": "Si2–O1", "group": "OH", "length_ang": 1.64, "bond_order": 0.75, "charge": -0.91, "hydrogen_bonds_accepted": 0, "angle_from_the_leaving_atom": 88}, {"atoms": "Si2–O3", "group": "OH", "length_ang": 1.659, "bond_order": 0.7, "charge": -0.9, "hydrogen_bonds_accepted": 0, "angle_from_the_leaving_atom": 86}, {"atoms": "Si2–O4", "group": "OH", "length_ang": 1.658, "bond_order": 0.72, "charge": -0.91, "hydrogen_bonds_accepted": 0, "angle_from_the_leaving_atom": 87}, {"atoms": "Si2–O16", "group": "OH₂", "length_ang": 1.848, "bond_order": 0.46, "charge": -0.72, "hydrogen_bonds_accepted": 0, "angle_from_the_leaving_atom": 176}]}, {"point": "saddle 2", "what": "Between the two ends of its descents, H35 moves from O16 to O13.", "unstable_mode_per_cm": "636i", "that_mode_mostly_changes": ["O13–H35", "O16–H35"], "free_energy_at_25_C_kJ_per_mol": {"ωB97M-V": 48.0, "PBE0-D3(BJ)": 47.1, "r²SCAN-D4": 38.7, "LC-ωPBE-D3(BJ)": 45.4, "ωB97M-V in C-PCM": 47.5}, "energy_without_thermal_terms_by_ωB97M-V_kJ_per_mol": -27.3, "note": "By ωB97M-V, with the thermal terms, it lies under a neighbouring minimum, and so is no barrier from that side.", "centre": "Si2", "centre's_charge": 1.85, "centre's_neighbours": [{"atoms": "Si2–N5", "group": "NH(Si)(Si), which leaves", "length_ang": 2.017, "bond_order": 0.39, "charge": -1.09, "hydrogen_bonds_accepted": 0}, {"atoms": "Si2–O1", "group": "OH", "length_ang": 1.66, "bond_order": 0.71, "charge": -0.9, "hydrogen_bonds_accepted": 0, "angle_from_the_leaving_atom": 86}, {"atoms": "Si2–O3", "group": "OH", "length_ang": 1.658, "bond_order": 0.7, "charge": -0.89, "hydrogen_bonds_accepted": 1, "angle_from_the_leaving_atom": 86}, {"atoms": "Si2–O4", "group": "OH", "length_ang": 1.66, "bond_order": 0.72, "charge": -0.91, "hydrogen_bonds_accepted": 0, "angle_from_the_leaving_atom": 86}, {"atoms": "Si2–O16", "group": "OH₂", "length_ang": 1.803, "bond_order": 0.52, "charge": -0.78, "hydrogen_bonds_accepted": 0, "angle_from_the_leaving_atom": 177}], "other_changing_bonds": [{"atoms": "O13–H35", "length_ang": 1.225, "bond_order": 0.4}, {"atoms": "O16–H35", "length_ang": 1.19, "bond_order": 0.43}]}, {"point": "intermediate 2", "what": "an adduct", "molecules": "Si₃H₁₁NO₄ + H₃PO₄ + 3 H₂O", "free_energy_at_25_C_kJ_per_mol": {"ωB97M-V": 43.1, "PBE0-D3(BJ)": 45.2, "r²SCAN-D4": 38.0, "LC-ωPBE-D3(BJ)": 43.6, "ωB97M-V in C-PCM": 39.7}, "energy_without_thermal_terms_by_ωB97M-V_kJ_per_mol": -36.2, "centre": "Si2", "centre's_charge": 1.85, "centre's_neighbours": [{"atoms": "Si2–N5", "group": "NH(Si)(Si), which leaves", "length_ang": 2.093, "bond_order": 0.34, "charge": -1.1, "hydrogen_bonds_accepted": 0}, {"atoms": "Si2–O1", "group": "OH", "length_ang": 1.666, "bond_order": 0.7, "charge": -0.9, "hydrogen_bonds_accepted": 0, "angle_from_the_leaving_atom": 84}, {"atoms": "Si2–O3", "group": "OH", "length_ang": 1.666, "bond_order": 0.69, "charge": -0.89, "hydrogen_bonds_accepted": 1, "angle_from_the_leaving_atom": 84}, {"atoms": "Si2–O4", "group": "OH", "length_ang": 1.665, "bond_order": 0.71, "charge": -0.91, "hydrogen_bonds_accepted": 0, "angle_from_the_leaving_atom": 84}, {"atoms": "Si2–O16", "group": "OH", "length_ang": 1.741, "bond_order": 0.6, "charge": -0.87, "hydrogen_bonds_accepted": 1, "angle_from_the_leaving_atom": 177}]}, {"point": "saddle 3", "what": "Between the two ends of its descents, Si2–N5 breaks.", "unstable_mode_per_cm": "170i", "that_mode_mostly_changes": ["Si2–N5"], "free_energy_at_25_C_kJ_per_mol": {"ωB97M-V": 42.9, "PBE0-D3(BJ)": 46.5, "r²SCAN-D4": 38.2, "LC-ωPBE-D3(BJ)": 46.7, "ωB97M-V in C-PCM": 39.0}, "energy_without_thermal_terms_by_ωB97M-V_kJ_per_mol": -33.3, "note": "By ωB97M-V, with the thermal terms, it lies under a neighbouring minimum, and so is no barrier from that side.", "centre": "Si2", "centre's_charge": 1.88, "centre's_neighbours": [{"atoms": "Si2–N5", "group": "NH(Si)(Si), which leaves", "length_ang": 2.336, "bond_order": 0.22, "charge": -1.13, "hydrogen_bonds_accepted": 0}, {"atoms": "Si2–O1", "group": "OH", "length_ang": 1.654, "bond_order": 0.73, "charge": -0.89, "hydrogen_bonds_accepted": 0, "angle_from_the_leaving_atom": 81}, {"atoms": "Si2–O3", "group": "OH", "length_ang": 1.652, "bond_order": 0.71, "charge": -0.89, "hydrogen_bonds_accepted": 1, "angle_from_the_leaving_atom": 80}, {"atoms": "Si2–O4", "group": "OH", "length_ang": 1.653, "bond_order": 0.73, "charge": -0.91, "hydrogen_bonds_accepted": 0, "angle_from_the_leaving_atom": 80}, {"atoms": "Si2–O16", "group": "OH", "length_ang": 1.709, "bond_order": 0.64, "charge": -0.88, "hydrogen_bonds_accepted": 1, "angle_from_the_leaving_atom": 177}]}, {"point": "the products' complex", "molecules": "SiH₄O₄ + H₃PO₄ + Si₂H₇N + 3 H₂O", "free_energy_at_25_C_kJ_per_mol": {"ωB97M-V": -1.3, "PBE0-D3(BJ)": -9.4, "r²SCAN-D4": -13.7, "LC-ωPBE-D3(BJ)": -2.4, "ωB97M-V in C-PCM": 0.6}, "energy_without_thermal_terms_by_ωB97M-V_kJ_per_mol": -67.6, "centre": "Si2", "centre's_charge": 1.95, "centre's_neighbours": [{"atoms": "Si2–N5", "group": "NH(Si)(Si), which leaves", "length_ang": 3.772, "bond_order": 0, "charge": -1.17, "hydrogen_bonds_accepted": 1}, {"atoms": "Si2–O1", "group": "OH", "length_ang": 1.656, "bond_order": 0.69, "charge": -0.88, "hydrogen_bonds_accepted": 1}, {"atoms": "Si2–O3", "group": "OH", "length_ang": 1.635, "bond_order": 0.73, "charge": -0.91, "hydrogen_bonds_accepted": 1}, {"atoms": "Si2–O4", "group": "OH", "length_ang": 1.63, "bond_order": 0.77, "charge": -0.91, "hydrogen_bonds_accepted": 0}, {"atoms": "Si2–O16", "group": "OH", "length_ang": 1.621, "bond_order": 0.79, "charge": -0.92, "hydrogen_bonds_accepted": 0}]}], "barrier": {"at_25_C_kJ_per_mol": {"ωB97M-V": 76.6, "PBE0-D3(BJ)": 76.6, "r²SCAN-D4": 73.1, "LC-ωPBE-D3(BJ)": 79.0, "ωB97M-V in C-PCM": 74.9}, "range_over_the_methods_kJ_per_mol": 5.9, "that_range_as_percent_of_ωB97M-V's_barrier": 8, "by_ωB97M-V_it_runs": "from the separate reactants to saddle 1", "its_parts_by_ωB97M-V_kJ_per_mol": {"energy_in_a_vacuum": -16.0, "the_continuum": 20.2, "zero_point_energy": 12.5, "thermal_enthalpy": -3.4, "minus_T_times_entropy": 63.4}, "the_same_rise_by_the_structures'_B3LYP-D4_kJ_per_mol": 66.4}, "rates": [{"celsius": 25, "barrier_by_ωB97M-V_kJ_per_mol": 76.6, "log10_of_the_rate_per_second_with_1_mol_per_L_of_etchant": {"ωB97M-V": -0.6, "PBE0-D3(BJ)": -0.6, "r²SCAN-D4": 0.0, "LC-ωPBE-D3(BJ)": -1.0, "ωB97M-V in C-PCM": -0.3}, "log10_of_the_dilute_rate_constant_from_the_separate_reactants_by_ωB97M-V_L_per_mol_s": -0.6}, {"celsius": 80, "barrier_by_ωB97M-V_kJ_per_mol": 88.8, "log10_of_the_rate_per_second_with_1_mol_per_L_of_etchant": {"ωB97M-V": -0.3, "PBE0-D3(BJ)": -0.3, "r²SCAN-D4": 0.3, "LC-ωPBE-D3(BJ)": -0.6, "ωB97M-V in C-PCM": 0.0}}, {"celsius": 160, "barrier_by_ωB97M-V_kJ_per_mol": 106.5, "log10_of_the_rate_per_second_with_1_mol_per_L_of_etchant": {"ωB97M-V": 0.1, "PBE0-D3(BJ)": 0.1, "r²SCAN-D4": 0.5, "LC-ωPBE-D3(BJ)": -0.2, "ωB97M-V in C-PCM": 0.3}}], "net_reaction": {"about": "That bond's reaction with the neutral reagent, between separate molecules in the continuum with no explicit water, each at 1 mol/L but for water, which is pure. Against eight measured equilibria, ωB97M-V's net reactions are 28 kJ/mol (109%) too favourable for the four in which HF replaces a borate's OH, and 6 (47%) off on average for the rest.", "smiles": "O + O[Si](O)(O)N([SiH3])[SiH3] >> O[Si](O)(O)O + [SiH3]N[SiH3]", "free_energy_at_25_C_kJ_per_mol": {"ωB97M-V": -39.7, "PBE0-D3(BJ)": -37.3, "r²SCAN-D4": -43.1, "LC-ωPBE-D3(BJ)": -34.2, "CCSD(T)": -39.4, "ωB97M-V in C-PCM": -42.1}, "energy_without_thermal_terms_by_ωB97M-V_kJ_per_mol": -20.1}, "other_saddles_or_held_points": {"about": "These are the structures' own B3LYP-D4 energies, with no thermal terms, above the reactants' complex. None is on the paths above.", "list": [{"between": ["the reactants' complex", "intermediate 2"], "is_a_saddle": true, "energy_kJ_per_mol": 72.5, "changing_bonds_ang": ["Si–O 2.33"]}]}, "starts_in_the_search": 9818, "series": ["Si–N(SiH₃)₂, with NH₂ or OH on the centre, in which what changes is the number of OH groups on the centre", "Si(OH)₃ bound to N, in which what changes is the group that leaves", "Si(OH)₃ bound to SiH₃ through a bridge, in which what changes is the bridge", "Si(OH)₃–N(SiH₃)₂ with each etchant"], "structures_ang": {"the separate cluster": ["O 1.370 1.654 0.759", "Si 0.498 1.068 -0.501", "O 1.405 0.837 -1.848", "O -0.605 2.141 -1.068", "N -0.192 -0.372 0.126", "Si 0.093 -0.876 1.779", "Si -1.209 -1.384 -0.876", "H 1.863 2.482 0.658", "H 2.133 0.199 -1.802", "H -1.312 2.427 -0.471", "H 1.529 -1.132 2.041", "H -0.408 0.120 2.756", "H -0.659 -2.144 1.958", "H -0.630 -2.744 -1.007", "H -2.565 -1.513 -0.288", "H -1.310 -0.761 -2.216"], "the reactants' complex": ["O 1.393 0.912 -0.006", "Si 0.414 0.497 -1.259", "O -0.589 -0.721 -0.782", "O -0.423 1.823 -1.717", "N 1.290 -0.020 -2.640", "Si 0.964 0.662 -4.216", "Si 2.504 -1.270 -2.510", "O 1.929 -0.840 1.941", "O -2.872 -0.240 3.743", "P -1.770 -0.448 2.625", "O -2.232 -0.066 1.256", "O -0.571 0.389 3.152", "O -1.386 -1.960 2.751", "O -2.158 2.490 0.284", "O 0.082 2.463 1.895", "O 0.205 -2.762 0.855", "H 1.639 0.223 0.675", "H -0.034 -2.186 0.090", "H -1.104 2.163 -1.085", "H 1.816 -0.083 -5.179", "H 1.316 2.100 -4.286", "H -0.457 0.498 -4.603", "H 2.157 -2.437 -3.358", "H 2.573 -1.701 -1.094", "H 3.835 -0.771 -2.938", "H 1.496 -1.658 1.617", "H 1.300 -0.491 2.597", "H -3.708 -0.715 3.591", "H -2.385 1.606 0.659", "H -1.236 -0.496 -0.062", "H -0.729 2.724 1.402", "H -2.989 2.981 0.201", "H 0.656 2.062 1.201", "H -0.329 1.280 2.641", "H 0.190 -3.679 0.541", "H -0.787 -2.328 2.016"], "saddle 1": ["O 0.871 -1.244 -0.005", "Si 1.782 0.081 -0.006", "O 1.328 1.300 0.939", "O 2.516 0.533 -1.388", "N 3.269 -0.616 0.871", "Si 3.160 -0.414 2.704", "Si 3.679 -2.350 0.394", "O -3.850 1.479 -1.982", "O -2.921 -0.005 1.177", "P -2.211 1.413 1.335", "O -0.942 1.304 2.133", "O -3.252 2.188 2.279", "O -2.100 2.087 -0.010", "O -2.178 -0.417 -2.927", "O -1.688 -1.570 -0.575", "O -0.131 1.161 -1.697", "H -0.093 -1.310 -0.259", "H 4.073 -0.038 0.571", "H 1.896 0.978 -1.995", "H 4.153 -1.364 3.247", "H 3.508 0.982 3.011", "H 1.789 -0.793 3.081", "H 2.839 -3.208 1.248", "H 5.113 -2.504 0.704", "H 3.403 -2.499 -1.044", "H -3.248 1.756 -1.243", "H -3.953 2.267 -2.537", "H -2.475 -0.612 0.514", "H 0.426 1.302 1.407", "H -4.106 2.382 1.857", "H -2.476 -0.880 -3.724", "H -2.871 0.262 -2.711", "H -1.911 -1.254 -1.494", "H -1.943 -2.504 -0.534", "H -0.801 1.543 -1.081", "H -0.653 0.563 -2.265"], "intermediate 1": ["O 0.854 0.648 0.916", "Si 1.315 0.393 -0.637", "O 1.688 -1.143 -1.142", "O 1.633 1.709 -1.595", "N 3.206 0.502 -0.012", "Si 3.414 -0.130 1.676", "Si 4.383 -0.202 -1.195", "O -1.731 -1.930 -0.854", "O -4.045 0.941 0.767", "P -2.626 1.643 0.857", "O -1.683 0.871 1.745", "O -2.958 2.994 1.651", "O -2.106 1.948 -0.529", "O -1.608 -1.831 1.803", "O -4.219 -0.823 -1.156", "O -0.397 0.255 -1.319", "H -0.101 0.708 1.183", "H 3.391 1.514 0.033", "H 0.940 1.962 -2.222", "H 3.048 0.917 2.644", "H 2.648 -1.379 1.820", "H 4.862 -0.434 1.808", "H 4.535 -1.633 -0.874", "H 5.666 0.503 -0.969", "H 3.917 0.027 -2.573", "H -1.675 -2.027 0.140", "H -1.424 -2.765 -1.239", "H -4.128 0.251 0.029", "H 1.054 -1.630 -1.687", "H -3.534 3.611 1.167", "H -1.698 -0.844 1.851", "H -2.389 -2.183 2.254", "H -4.911 -1.483 -0.997", "H -3.367 -1.323 -1.120", "H -1.077 0.985 -1.045", "H -0.879 -0.624 -1.178"], "saddle 2": ["O 1.577 -1.634 -1.259", "Si 1.060 -0.145 -0.740", "O 0.563 0.031 0.833", "O 1.327 1.240 -1.615", "N 2.936 0.095 -0.040", "Si 3.153 -0.595 1.620", "Si 4.200 -0.435 -1.220", "O 0.202 2.640 1.838", "O -4.256 1.090 0.718", "P -2.681 1.141 0.712", "O -2.065 -0.072 1.368", "O -2.420 2.457 1.541", "O -2.178 1.334 -0.728", "O -2.348 -2.145 -0.372", "O -4.966 -1.121 -0.517", "O -0.591 -0.339 -1.439", "H 0.978 -2.140 -1.828", "H 3.023 1.117 0.056", "H 0.623 1.496 -2.229", "H 2.685 0.376 2.623", "H 2.481 -1.903 1.694", "H 4.616 -0.796 1.783", "H 4.483 -1.859 -0.957", "H 5.406 0.377 -0.937", "H 3.742 -0.197 -2.599", "H 0.479 1.762 1.489", "H 0.597 3.287 1.234", "H -4.605 0.271 0.234", "H -0.395 -0.117 1.050", "H -1.431 2.614 1.684", "H -2.234 -1.548 0.410", "H -2.170 -3.044 -0.056", "H -5.236 -0.972 -1.436", "H -4.106 -1.601 -0.574", "H -1.371 0.504 -1.129", "H -1.079 -1.168 -1.211"], "intermediate 2": ["O 1.661 -1.657 -1.252", "Si 1.053 -0.178 -0.785", "O 0.588 0.011 0.803", "O 1.376 1.213 -1.642", "N 2.983 0.109 -0.026", "Si 3.168 -0.571 1.631", "Si 4.255 -0.402 -1.188", "O 0.204 2.601 1.790", "O -4.269 1.090 0.768", "P -2.706 1.119 0.752", "O -2.064 -0.106 1.332", "O -2.389 2.429 1.550", "O -2.257 1.345 -0.735", "O -2.452 -2.169 -0.417", "O -5.035 -1.078 -0.447", "O -0.528 -0.369 -1.487", "H 1.084 -2.184 -1.823", "H 3.033 1.133 0.062", "H 0.675 1.469 -2.260", "H 2.670 0.395 2.626", "H 2.513 -1.888 1.706", "H 4.627 -0.762 1.844", "H 4.568 -1.820 -0.919", "H 5.454 0.426 -0.916", "H 3.813 -0.187 -2.577", "H 0.488 1.725 1.437", "H 0.586 3.255 1.185", "H -4.643 0.270 0.286", "H -0.365 -0.151 1.013", "H -1.387 2.573 1.669", "H -2.280 -1.574 0.352", "H -2.321 -3.072 -0.089", "H -5.335 -0.914 -1.355", "H -4.186 -1.575 -0.538", "H -1.554 0.674 -1.086", "H -1.027 -1.181 -1.262"], "saddle 3": ["O 1.633 -1.652 -1.257", "Si 0.956 -0.199 -0.849", "O 0.579 0.017 0.745", "O 1.387 1.172 -1.667", "N 3.102 0.126 0.015", "Si 3.211 -0.529 1.663", "Si 4.323 -0.410 -1.153", "O 0.206 2.600 1.764", "O -4.279 1.056 0.851", "P -2.718 1.102 0.790", "O -2.046 -0.129 1.320", "O -2.388 2.399 1.599", "O -2.320 1.364 -0.710", "O -2.473 -2.152 -0.470", "O -5.064 -1.075 -0.409", "O -0.595 -0.370 -1.547", "H 1.106 -2.195 -1.862", "H 3.093 1.151 0.061", "H 0.734 1.467 -2.320", "H 2.658 0.442 2.626", "H 2.540 -1.842 1.732", "H 4.648 -0.741 1.988", "H 4.597 -1.840 -0.890", "H 5.574 0.361 -0.937", "H 3.870 -0.198 -2.541", "H 0.493 1.733 1.392", "H 0.561 3.267 1.156", "H -4.662 0.247 0.354", "H -0.367 -0.149 0.992", "H -1.382 2.552 1.689", "H -2.291 -1.588 0.319", "H -2.327 -3.067 -0.184", "H -5.386 -0.885 -1.304", "H -4.217 -1.566 -0.535", "H -1.641 0.708 -1.096", "H -1.113 -1.174 -1.324"], "the products' complex": ["O -2.455 -0.641 -1.657", "Si -2.289 0.993 -1.874", "O -2.511 1.568 -0.359", "O -3.375 1.572 -2.943", "N 1.332 0.158 -1.229", "Si 1.464 -1.438 -1.928", "Si 2.610 1.348 -1.259", "O 2.539 -0.716 2.159", "O -1.273 -1.826 0.423", "P -1.138 -0.814 1.628", "O -1.089 -1.687 2.904", "O -2.513 -0.057 1.753", "O 0.023 0.115 1.448", "O -0.562 2.750 0.912", "O 1.176 -2.401 3.762", "O -0.849 1.387 -2.504", "H -2.475 -1.215 -2.440", "H -1.797 2.156 0.043", "H -4.320 1.529 -2.734", "H 2.467 -1.356 -3.018", "H 0.162 -1.871 -2.488", "H 1.907 -2.443 -0.930", "H 3.814 0.939 -0.490", "H 3.007 1.564 -2.671", "H 2.085 2.607 -0.679", "H 2.998 0.009 2.610", "H 1.681 -0.333 1.860", "H -1.694 -1.444 -0.401", "H -0.153 -1.997 3.249", "H -2.671 0.573 0.990", "H 0.126 3.151 0.359", "H 0.844 0.146 -0.318", "H 1.375 -3.321 3.524", "H 1.806 -1.842 3.230", "H -0.211 1.863 1.163", "H -0.040 0.972 -2.094"]}, "run_times": ["search by a learned potential (OrbMol-v2) plus a model of solvation (36 atoms): 1,253 s on 32 vCPUs (AMD EPYC).", "convergence of saddles, with the descents to their ends, by B3LYP-D4 in C-PCM water, in PySCF, 4 runs (36 atoms): 1,222 to 1,930 s each on 16 vCPUs (AMD EPYC).", "relaxation of the lowest candidates by B3LYP-D4 in C-PCM water, in PySCF, 5 runs (36 atoms): 74 to 1,019 s each on 16 vCPUs (AMD EPYC, Intel Xeon).", "vibrations by B3LYP-D4 in C-PCM water, in PySCF, 14 runs (36 atoms): 702 to 1,134 s each on 32 vCPUs (AMD EPYC, Intel Xeon).", "search by a learned potential (OrbMol-v2) plus a model of solvation, 2 runs (16 to 20 atoms): 198 to 636 s each on 16 vCPUs (AMD EPYC, Intel Xeon).", "relaxation of the lowest candidates by B3LYP-D4 in C-PCM water, in PySCF, 4 runs (3 to 16 atoms): 17 to 279 s each on 4 vCPUs (AMD EPYC, Intel Xeon).", "vibrations by B3LYP-D4 in C-PCM water, in PySCF, 2 runs (16 to 20 atoms): 222 to 343 s each on 16 vCPUs (AMD EPYC, Intel Xeon).", "relaxation of the lowest candidates by B3LYP-D4 in C-PCM water, in PySCF (20 atoms): 182 s on 8 vCPUs (AMD EPYC).", "search by a learned potential (OrbMol-v2) plus a model of solvation, 3 runs (3 to 10 atoms): 10 to 208 s each on 4 vCPUs (AMD EPYC).", "vibrations by B3LYP-D4 in C-PCM water, in PySCF, 3 runs (3 to 10 atoms): 7 to 86 s each on 4 vCPUs (AMD EPYC).", "def2-TZVPD single points in PySCF, in four functionals in SMD water, and in ωB97M-V also in C-PCM and a vacuum, 7 runs (36 atoms): 1,370 to 1,736 s each on 8 vCPUs (AMD EPYC, Intel Xeon).", "def2-TZVPD single points in PySCF, in four functionals in SMD water, and in ωB97M-V also in C-PCM and a vacuum, 5 runs (3 to 20 atoms): 18 to 464 s each on 4 vCPUs (AMD EPYC, Intel Xeon)."]}